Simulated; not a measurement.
{"formula": "Rb2Cu3F8", "space_group": "C2/m", "property": "effective masses", "method": {"name": "r²SCAN without spin–orbit coupling or phonons, as the bare bands' conductivity masses, averaged over each edge's carriers at 300 K", "program": "The DFT code and BoltzTraP2 26.3.1"}, "notes": ["A carrier's mass is the harmonic mean over directions.", "The distance to the next band is the least at one k-point, among the states within 0.1 eV of the edge.", "The masses are averaged over magnetic domains.", "The moments are held in their order, which a real crystal may have lost at 300 K. Another order, even of nearly the same energy, can halve or double a heavy mass.", "Values are capped at 50 mₑ. A heavier mass is only rough, and the interpolation's noise can make it far too light.", "The remaining notes are on the crystal's structure and ground state.", "r²SCAN can choose the wrong magnetic order, or give one to a crystal that really has none."], "caution": "Some of these results are doubtful; see the notes after them.", "values": {"electron_mass_mₑ": "over 50", "electron_masses_by_direction_mₑ": {"along a": 45, "along b": "over 50", "normal to the ab plane": "over 50"}, "electron_density_of_states_mass_mₑ": 19, "effective_density_of_conduction_states_at_300_K_per_cm3": 2.1e+21, "distance_to_the_next_conduction_band_of_its_spin_eV": 0.13, "hole_mass_mₑ": 17, "hole_masses_by_direction_mₑ": {"along c": 5.8, "normal to the bc plane": "over 50", "along b": "over 50"}, "hole_density_of_states_mass_mₑ": 18, "effective_density_of_valence_states_at_300_K_per_cm3": 1.9e+21, "distance_to_the_next_valence_band_of_its_spin_eV": 0.0}, "structure": {"cell": {"a": 11.824, "b": 5.875, "c": 6.36, "beta": 105.79}, "sites": [["Rb", "4i", 0.2896, 0, 0.8305], ["Cu", "2a", 0, 0, 0], ["Cu", "4h", 0, 0.2497, 0.5], ["F", "4i", 0.1012, 0, 0.4617], ["F", "4i", 0.3941, 0, 0.5027], ["F", "8j", 0.0729, 0.2219, 0.868]], "relaxed_in": "r²SCAN", "starting_structure": "a calculated one from the Alexandria database"}, "ground_state": {"method": "r²SCAN", "program": "dft", "energy_above_hull_meV_per_atom": 74, "magnetic_order": "antiferromagnetic"}, "notes_on_the_results": {"notes": ["Electrons: 44.8 mₑ along a, 73 along b and 750 normal to the ab plane, with a harmonic mean of 81. Their density-of-states mass, with all bands and valleys, is 19.0 mₑ. At the edge's own wavevector, the next band of its spin lies 0.21 eV higher. Among the states within 0.1 eV of the edge, that vertical distance falls to about 0.13 eV.", "Holes: 5.82 mₑ along c, 720 normal to the bc plane and 1200 along b, with a harmonic mean of 17.2. Their density-of-states mass, with all bands and valleys, is 17.9 mₑ. At the edge's own wavevector, the next band of its spin lies 0.09 eV lower. Among the states within 0.1 eV of the edge, that vertical distance falls to zero.", "The gap of these bands, 1.13 eV, is well under HSE06's, 4.47, but HSE06 can overstate the gaps of such compounds, so either may be the nearer.", "The magnetic cell is twice as large as the crystal's primitive cell. That folds the bands, so the next band can be the same one, brought from another wavevector.", "The interpolation failed our checks on a uniform k-mesh of 140 points, so these masses are from one of 360, with any finer points near the band edges.", "The remaining notes are on the crystal's structure and ground state.", "Without a U, the gap in r²SCAN of a compound with moments on an open d shell can be several times too narrow."], "on_the_method": {"known_error": "We have no test on magnets or on bands as narrow as its electrons' and holes', whose masses depend strongly on the functional, and whose real carriers often hop as small polarons."}}, "run_times": {"this_property": ["r²SCAN single point with band energies, 13 runs (26 atoms, 120 k-points, spin-polarised): from 42 s (bands at 1 k-point) to 3.8 min (bands at 320 k-points) on 16 vCPUs (Intel Xeon), summing to 28 min.", "BoltzTraP2, band interpolation and Boltzmann transport, 2 runs (26 atoms, 10 bands): 3 s (334 irreducible k-points) and 25 s (1,352 irreducible k-points) on 4 vCPUs (AMD EPYC).", "Together these used 7.4 vCPU-hours."]}}